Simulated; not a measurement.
{"formula": "ZnTe", "crystal": "ZnTe", "space_group": "F-43m", "property": "how much a point defect lowers the lattice thermal conductivity", "of": {"defect": "N on Te's site", "site": "4c (0.25, 0.25, 0.25)", "charge": -1, "unpaired_electrons": 0, "guest's_distance_from_that_site_in_r²SCAN_Å": 0.01, "masses_amu": {"N": 14.0, "Te": 127.6}, "1e20_per_cm3_as_percent_of_the_atoms": 0.29}, "series": ["Defects on Te's site in ZnTe, at a charge of −1, as scatterers of heat", "N on Te's site in ZnTe, at each charge, as a scatterer of heat", "N on Te's site in different crystals, at a charge of −1, as a scatterer of heat"], "method": {"programs": "VASP 6.6.1 for the forces, phono3py 4.13 for three-phonon scattering and the Boltzmann equation, FourPhonon 1.3 for four-phonon scattering, and our own scripts for the sum over the three lowest branches, isotope scattering (by Tamura's formula), relaxations, force constants and T-matrix", "steps": ["The defect's spin and starting structure were taken from a separate search of ours in VASP, among several structures. By that search's energies in r²SCAN+rVV10, set against HSE06's band edges, this is its stable charge for Fermi levels from 0.07 to 2.32 eV above the valence-band top, in a gap of 2.32 eV.", "It was relaxed in r²SCAN in supercells of 64 and 216 sites, and from r²SCAN's structure in HSE06 and in PBEsol in 64, each at that method's own lattice constants, in a uniform background charge. Since one k-point can distort a defect in the small supercell, r²SCAN relaxed it there with 4 symmetric ones, and the force that one alone then leaves was taken out of the other two methods' relaxations. Its distances and stretching constants are given for the large supercell in r²SCAN, and for the small one in the other two.", "In each of those, force constants were calculated for the guest and its first neighbours, and for any far-moved or spin-bearing atoms and their neighbours, by moves of ±0.02 Å, with symmetry used for equivalent atoms. HSE06 and PBEsol take the change from the small supercell to the large one from r²SCAN. Further out, to about 12 Å, the change in the force constants comes from the defect's strain and the pure crystal's third-order constants.", "Each phonon's rate of scattering is the T-matrix's, which holds to all orders for one defect in an endless crystal (after Mingo and others, 2010). It's averaged over the defect's orientations, multiplied by the concentration, and added to the phonon's other rates. A rate that is given for a frequency is a weighted mean over the phonons within about 12% of it, each scaled to it as the fourth power (or within about 20% and as the square, for the pure crystal's). So near a sharp resonance it can be far from the rate at that very frequency. Mass and bonds interfere, so their separate parts don't add up to the whole. A resonance here is a frequency at which one scattering channel's phase shift rises through an odd multiple of π/2, where that channel scatters as strongly as it can. It may be sharp or very broad, and is counted only if the shift goes on by at least 0.1π before it falls back. The shifts are found with the crystal's spectrum smoothed over about 0.2% of its highest frequency, so a resonance that needs a sharper feature of that spectrum, such as a flat band's edge, isn't counted. In 200 tests on coarser grids of frequencies and wavevectors, 96% gave the same result within 3%. In the others the lowest resonance moved by up to 60%, or was found on only one grid.", "The pure crystal was relaxed in each method, at 0 K and with no thermal expansion. HSE06's was relaxed in r²SCAN with the hybrid's change in the forces and stress added, as found in a supercell of 64 atoms.", "Its harmonic force constants come from moving each atom by ±0.02 Å, in r²SCAN in a supercell of 216 atoms. HSE06's and PBEsol's are those, plus the method's own difference from r²SCAN in 64 atoms. Each supercell has one k-point, away from Γ, and a cutoff of 420 eV. The dipoles' long-range part has VASP's Born charges in PBEsol, and the electronic permittivity in r²SCAN from our DFT code. It's multiplied by 1.06 in HSE06 and 0.84 in PBEsol, as fitted to their distant force constants.", "Its third- and fourth-order constants were fitted to the forces in small, randomly shaken supercells, in r²SCAN and in PBEsol. HSE06 has no fit of its own. It takes r²SCAN's, with the third order multiplied by 0.99, the ratio of the two methods' cubic forces in one shaken supercell.", "The conductivity is the lattice's alone, with three-phonon, four-phonon and natural isotope scattering, and is a mean over directions unless one is named. Relaxation times were summed over a mesh of 29,791 wavevectors, except in the three lowest branches, which our own script summed over 6,000 distinct ones that crowd towards Γ. There the three- and four-phonon rates are interpolated, with the three-phonon ones near Γ calculated on meshes two and four times as fine. For longer waves than were calculated, both are taken to fall as the square of the frequency. What the full solution of the Boltzmann equation adds to the relaxation times' result was taken from a mesh of 9,261 wavevectors, and the tunnelling between branches was added."], "known_error": "This method missed our pass mark against measurements at 300 K. For 11 impurities that give few free carriers, r²SCAN's added thermal resistivity is typically off by a factor of 1.6, either way, where the mark was 1.5. The worst three are off by 2.5 to 3, and the conductivity itself typically by 22%. Of 21 pairs of their samples that differ clearly, 15 are in the right order. A twelfth impurity gave no result. It's much worse for dopants that give free carriers. For five in Si, 3C-SiC and GaN, the measured added resistivity is typically four times r²SCAN's, and can be far more, probably because the carriers' own scattering is left out. So these values aren't those of a crystal with that many free carriers. The change in the force constants is cut off beyond the nearest atoms, in every method alike. Against r²SCAN's own forces for a frozen sound wave, on ten dopants, that put the bonds' part of the scattering off by about 10% in the middle of the acoustic band, and by a typical factor of 1.5 (2.7 at worst) at the lowest frequencies tested, either way. Against published calculations of 12 defects, r²SCAN's added resistivity is within 40% for nine. For three shallow dopants it's about two to four times smaller than theirs, which we haven't explained."}, "results": {"r²SCAN": {"mean_conductivity_at_300_K_without_free_carriers_W_per_m_K": {"pure": 18.3, "1e17 per cm³": 18.2, "1e18 per cm³": 18.1, "1e19 per cm³": 17.2, "1e20 per cm³": 12.6, "1e21 per cm³": 5.29}, "defects_per_cm3_that_lower_it_by": {"a tenth": 2e+19, "half": 2.8e+20}, "with_1e20_defects_per_cm3": {"fall_at_300_K_percent": 31, "added_thermal_resistivity_at_300_K_m_K_per_kW": 24, "conductivity_at_300_K_with_part_of_the_scattering_W_per_m_K": {"the change of mass alone": 15.0, "the change of the bonds alone": 13.5}, "other_conductivities_W_per_m_K": {"at 200 K": {"pure": 29.7, "with_defects": 17.8}, "at 400 K": {"pure": 12.8, "with_defects": 9.69}, "at 600 K": {"pure": 7.64, "with_defects": 6.39}, "with boundaries that limit free paths to 20 nm, at 300 K": {"pure": 3.06, "with_defects": 2.35}, "with boundaries that limit free paths to 100 nm, at 300 K": {"pure": 6.65, "with_defects": 4.63}, "with boundaries that limit free paths to 1000 nm, at 300 K": {"pure": 13.0, "with_defects": 8.89}}, "below_which_half_of_the_heat_is_carried_by_relaxation_times_at_300_K": {"frequency_THz": {"pure": 1.0}, "free_path_nm": {"pure": 380}}, "mean_scattering_rates_of_phonons_at_300_K_per_ns": {"0.5 THz": {"by_the_defects": 0.12, "by_their_mass_alone": 0.065, "by_their_bonds_alone": 0.059, "in_the_pure_crystal": 3.7}, "1 THz": {"by_the_defects": 3.2, "by_their_mass_alone": 1.1, "by_their_bonds_alone": 2.3, "in_the_pure_crystal": 6.8}, "1.5 THz": {"by_the_defects": 31, "by_their_mass_alone": 8.2, "by_their_bonds_alone": 27, "in_the_pure_crystal": 49}, "2 THz": {"by_the_defects": 95, "by_their_mass_alone": 31, "by_their_bonds_alone": 90, "in_the_pure_crystal": 67}}}, "lowest_resonance": {"frequency_THz": 2.4}, "the_guest's_neighbours": [{"to": "4 Zn", "distance_Å": 1.99, "stretching_constant_eV_per_Å2": 6.6}], "Te's_neighbours_in_the_pure_crystal": [{"to": "4 Zn", "distance_Å": 2.65, "stretching_constant_eV_per_Å2": 3.4}], "principal_stiffnesses_against_moving_that_atom_alone_eV_per_Å2": {"N": [13.1, 13.1, 13.1], "Te in the pure crystal": [7.6, 7.6, 7.6]}}, "HSE06": {"mean_conductivity_at_300_K_without_free_carriers_W_per_m_K": {"pure": 17.5, "1e17 per cm³": 17.5, "1e18 per cm³": 17.4, "1e19 per cm³": 16.5, "1e20 per cm³": 12.3, "1e21 per cm³": 5.19}, "defects_per_cm3_that_lower_it_by": {"a tenth": 2e+19, "half": 3e+20}, "with_1e20_defects_per_cm3": {"fall_at_300_K_percent": 30, "added_thermal_resistivity_at_300_K_m_K_per_kW": 24, "conductivity_at_300_K_with_part_of_the_scattering_W_per_m_K": {"the change of mass alone": 14.4, "the change of the bonds alone": 13.0}, "other_conductivities_W_per_m_K": {"at 200 K": {"pure": 28.4, "with_defects": 17.3}, "at 400 K": {"pure": 12.2, "with_defects": 9.33}, "at 600 K": {"pure": 7.27, "with_defects": 6.12}, "with boundaries that limit free paths to 20 nm, at 300 K": {"pure": 2.95, "with_defects": 2.28}, "with boundaries that limit free paths to 100 nm, at 300 K": {"pure": 6.41, "with_defects": 4.49}, "with boundaries that limit free paths to 1000 nm, at 300 K": {"pure": 12.5, "with_defects": 8.71}}, "below_which_half_of_the_heat_is_carried_by_relaxation_times_at_300_K": {"frequency_THz": {"pure": 1.0}, "free_path_nm": {"pure": 390}}, "mean_scattering_rates_of_phonons_at_300_K_per_ns": {"0.5 THz": {"by_the_defects": 0.12, "by_their_mass_alone": 0.067, "by_their_bonds_alone": 0.058, "in_the_pure_crystal": 3.7}, "1 THz": {"by_the_defects": 2.9, "by_their_mass_alone": 1.2, "by_their_bonds_alone": 2.1, "in_the_pure_crystal": 6.9}, "1.5 THz": {"by_the_defects": 28, "by_their_mass_alone": 8.3, "by_their_bonds_alone": 26, "in_the_pure_crystal": 51}, "2 THz": {"by_the_defects": 96, "by_their_mass_alone": 32, "by_their_bonds_alone": 92, "in_the_pure_crystal": 69}}}, "lowest_resonance": {"frequency_THz": 2.4}, "the_guest's_neighbours": [{"to": "4 Zn", "distance_Å": 2.0, "stretching_constant_eV_per_Å2": 6.0}], "Te's_neighbours_in_the_pure_crystal": [{"to": "4 Zn", "distance_Å": 2.66, "stretching_constant_eV_per_Å2": 3.4}], "principal_stiffnesses_against_moving_that_atom_alone_eV_per_Å2": {"N": [13.0, 13.0, 13.0], "Te in the pure crystal": [7.5, 7.5, 7.5]}}, "PBEsol": {"mean_conductivity_at_300_K_without_free_carriers_W_per_m_K": {"pure": 21.6, "1e17 per cm³": 21.6, "1e18 per cm³": 21.5, "1e19 per cm³": 20.4, "1e20 per cm³": 14.5, "1e21 per cm³": 5.56}, "defects_per_cm3_that_lower_it_by": {"a tenth": 2e+19, "half": 2.3e+20}, "with_1e20_defects_per_cm3": {"fall_at_300_K_percent": 33, "added_thermal_resistivity_at_300_K_m_K_per_kW": 23, "conductivity_at_300_K_with_part_of_the_scattering_W_per_m_K": {"the change of mass alone": 17.2, "the change of the bonds alone": 15.9}, "other_conductivities_W_per_m_K": {"at 200 K": {"pure": 36.4, "with_defects": 20.3}, "at 400 K": {"pure": 14.7, "with_defects": 11.0}, "at 600 K": {"pure": 8.43, "with_defects": 7.06}, "with boundaries that limit free paths to 20 nm, at 300 K": {"pure": 2.9, "with_defects": 2.28}, "with boundaries that limit free paths to 100 nm, at 300 K": {"pure": 6.35, "with_defects": 4.57}, "with boundaries that limit free paths to 1000 nm, at 300 K": {"pure": 13.5, "with_defects": 9.42}}, "below_which_half_of_the_heat_is_carried_by_relaxation_times_at_300_K": {"frequency_THz": {"pure": 0.91}, "free_path_nm": {"pure": 560}}, "mean_scattering_rates_of_phonons_at_300_K_per_ns": {"0.5 THz": {"by_the_defects": 0.14, "by_their_mass_alone": 0.072, "by_their_bonds_alone": 0.064, "in_the_pure_crystal": 3.5}, "1 THz": {"by_the_defects": 3.6, "by_their_mass_alone": 1.3, "by_their_bonds_alone": 2.5, "in_the_pure_crystal": 6.1}, "1.5 THz": {"by_the_defects": 37, "by_their_mass_alone": 9.5, "by_their_bonds_alone": 34, "in_the_pure_crystal": 62}, "2 THz": {"by_the_defects": 87, "by_their_mass_alone": 31, "by_their_bonds_alone": 81, "in_the_pure_crystal": 83}}}, "lowest_resonance": {"frequency_THz": 2.3}, "the_guest's_neighbours": [{"to": "4 Zn", "distance_Å": 1.98, "stretching_constant_eV_per_Å2": 6.2}], "Te's_neighbours_in_the_pure_crystal": [{"to": "4 Zn", "distance_Å": 2.63, "stretching_constant_eV_per_Å2": 3.7}], "principal_stiffnesses_against_moving_that_atom_alone_eV_per_Å2": {"N": [12.7, 12.7, 12.7], "Te in the pure crystal": [7.6, 7.6, 7.6]}}}, "agreement": "At 300 K, 1e20 of these defects per cm³ lower the mean conductivity by 31% in r²SCAN, 30% in HSE06 and 33% in PBEsol. So the methods agree closely on the added resistivity, whose largest value is 1.06 times the smallest. Beside that of the Te that it replaces, the guest's mean stiffness is 71% higher in r²SCAN, 74% higher in HSE06 and 66% higher in PBEsol. In r²SCAN and HSE06 the change of the bonds alone scatters more than that of mass; in PBEsol the changes of mass and of the bonds scatter about equally. The lowest resonance is at 2.4 THz in r²SCAN, 2.4 THz in HSE06 and 2.3 THz in PBEsol.", "structure": {"host": {"cell_in_Å": {"r²SCAN": {"a": 6.114}, "HSE06": {"a": 6.138}, "PBEsol": {"a": 6.071}}, "sites_in_r²SCAN": [["Zn", "4a", 0.0, 0.0, 0.0], ["Te", "4c", 0.25, 0.25, 0.25]], "starting_structure": "a measured one from the Crystallography Open Database"}, "the_guest's_place_in_r²SCAN_as_fractions_of_the_cell": [0.249, 0.25, 0.25], "nearby_atoms_in_r²SCAN_in_Å_from_the_guest_with_x_along_a_and_y_in_the_plane_of_a_and_b": [["N", 0.0, 0.0, 0.0], ["Zn", -1.15, -1.15, -1.15], ["Zn", 1.15, 1.15, -1.15], ["Zn", 1.15, -1.15, 1.15], ["Zn", -1.15, 1.15, 1.15], ["Te", 2.95, 2.95, -0.02], ["Te", -2.94, -2.95, -0.02], ["Te", -2.95, -0.02, -2.95], ["Te", 0.02, 2.95, -2.95], ["Te", 2.95, -0.02, 2.95], ["Te", 0.03, -2.95, 2.95], ["Te", 2.95, -2.95, 0.02], ["Te", -0.02, -2.95, -2.95], ["Te", 2.95, 0.02, -2.95], ["Te", -2.94, 2.95, 0.02], ["Te", -2.94, 0.02, 2.95], ["Te", -0.02, 2.95, 2.95]]}, "notes": {"on all the methods": ["These values are for this defect alone, spread at random, with no clusters or precipitates. The higher concentrations may be far more than the crystal can dissolve.", "A charged defect comes with free carriers or with other defects that balance its charge, and their own scattering is left out, as is any heat that carriers conduct. For a shallow dopant, the free carriers can scatter more than the dopant does.", "The charge's pull on the ions is included only within the supercell. In 16 tests in r²SCAN, carrying it on to 11 Å by Coulomb's law typically raised the added resistivity by about 10% (from −4 to +21%), so it's probably a little low here, unless other charges screen that pull. The rates at the lowest frequencies typically rose by half, and at most nearly threefold, while some others fell. In 56 more tests it moved the lowest resonance by over 10% in about a tenth, and at most by a factor of two.", "Spin–orbit coupling is left out.", "In r²SCAN, the added resistivity at 1e20 per cm³ changes by 0.83% without the finest mesh of wavevectors, by relaxation times.", "The pure crystal's own force constants and scattering rates were calculated once beforehand, in 942 core-hours, which the runs below leave out.", "VASP prints its BRMIX warning once in a charged cell's first, rough run, since that starts from neutral atoms' density. That one is harmless."]}, "run_times": ["r²SCAN relaxation in VASP, 3 runs (64 to 216 atoms): 1,624 to 9,030 s each on 32 vCPUs (AMD EPYC, Intel Xeon).", "r²SCAN relaxation in VASP (64 atoms): 467 s on 16 vCPUs (AMD EPYC).", "r²SCAN force constants in VASP, 2 runs (64 atoms): 1,677 to 2,165 s each on 16 vCPUs (AMD EPYC).", "the change in the force constants, and the supercell's stability, 8 runs: 1 to 2 s each on 4 vCPUs (AMD EPYC, Intel Xeon).", "r²SCAN force constants in VASP, 3 runs (216 atoms): 10,632 to 13,612 s each on 32 vCPUs (AMD EPYC, Intel Xeon).", "the T-matrix, and the Boltzmann equation in phono3py, 3 runs: 353 to 409 s each on 16 vCPUs (AMD EPYC).", "the scattering's phase shifts, for any resonances, 3 runs: 69 to 100 s each on 16 vCPUs (AMD EPYC, Intel Xeon).", "HSE06 relaxation in VASP (64 atoms): 884 s on 32 vCPUs (Intel Xeon).", "HSE06 force constants in VASP, 3 runs (64 atoms): 1,857 to 2,722 s each on 32 vCPUs (AMD EPYC, Intel Xeon).", "PBEsol relaxation in VASP (64 atoms): 280 s on 16 vCPUs (AMD EPYC).", "PBEsol force constants in VASP (64 atoms): 1,328 s on 16 vCPUs (AMD EPYC)."]}